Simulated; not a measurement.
{"formula": "Cs2Pd3S4", "space_group": "Fmmm", "property": "phonon spectrum", "method": {"name": "harmonic phonons by finite displacements in r²SCAN+rVV10", "program": "The DFT code for the forces and phonopy 4.13 for the interpolation, with our own scripts for the force constants and sums", "known_error": "In our tests of r²SCAN on insulators without moments, the highest optical frequency at Γ, without any longitudinal shift, was typically 1.3% from the measured one (91 crystals) and the entropy at 298 K 1.2% (62), with nine in ten within about 6 and 4%, but one soft polar mode was 30% too low."}, "notes": ["The force constants are from frozen waves at 5 distinct wavevectors, on a superlattice that is at least 12 Å across.", "The LO–TO splitting is from Born charges and ε∞ found by perturbation theory with r²SCAN.", "The sums over the modes are given whether or not the crystal survives to each temperature, and leave out anharmonicity and thermal expansion.", "An instability between the calculated wavevectors could be missed, as could a weak one to a uniform strain.", "The Debye temperature is that of a Debye spectrum with the same mean frequency, and can lie far from the usual one, which rests on the sound waves.", "The dispersion's lines are in the reciprocal axes of the conventional cell, and run from Γ up to the wave that doubles the primitive cell. A point with * is interpolated, which is least sure for the lowest branches, and can make a real mode imaginary. At ζ = 0 the longitudinal modes have their shift for that direction.", "Wavevectors q are in the reciprocal axes of the conventional cell. After ≡ comes the shortest equivalent one.", "The remaining notes are on the crystal's structure and ground state.", "The gap in r²SCAN+rVV10 is typically 20 to 30% too narrow, by our tests."], "values": {"has_imaginary_modes": false, "highest_frequency_cm-1": 359, "optical_frequencies_at_gamma_cm-1": [55, 64, 66, 68, 69, 75, 92, 130, 131, 148, 149, 195, 243, 246, 259, 262, 278, 282, 286, 291, 297, 298, 315, 358], "frequencies_at_zone_boundary_cm-1": {"q = (0, 0, 1)": [22, 24, 44, 51, 57, 64, 67, 70, 76, 92, 130, 131, 148, 149, 196, 243, 245, 258, 263, 279, 281, 285, 298, 298, 301, 318, 359], "q = (0, 1, 0)": [49, 50, 50, 53, 66, 66, 67, 69, 82, 110, 112, 117, 117, 122, 174, 250, 258, 259, 260, 289, 293, 295, 297, 303, 304, 332, 344], "q = (1/2, 1/2, 1/2)": [49, 50, 52, 56, 56, 61, 70, 73, 81, 109, 111, 117, 117, 122, 172, 252, 256, 257, 261, 291, 293, 296, 297, 299, 304, 332, 343], "q = (1, 0, 0) ≡ (0, 1, 1)": [50, 50, 51, 55, 57, 63, 68, 73, 76, 111, 111, 116, 117, 120, 174, 250, 258, 259, 259, 289, 295, 295, 297, 300, 302, 331, 342]}, "dispersion_cm-1": {"(ζ, 0, 0)": {"ζ = 0": [0, 0, 0, 55, 64, 68, 69, 75, 75, 92, 130, 131, 148, 149, 195, 243, 246, 259, 262, 278, 282, 286, 291, 297, 307, 315, 358], "ζ = 1/2*": [45, 46, 49, 54, 57, 69, 70, 72, 88, 88, 111, 112, 120, 142, 164, 254, 254, 257, 261, 293, 293, 295, 295, 300, 303, 328, 345], "ζ = 1": [50, 50, 51, 55, 57, 63, 68, 73, 76, 111, 111, 116, 117, 120, 174, 250, 258, 259, 259, 289, 295, 295, 297, 300, 302, 331, 342]}, "(0, ζ, 0)": {"ζ = 0": [0, 0, 0, 55, 64, 66, 68, 69, 85, 92, 130, 131, 148, 149, 195, 243, 246, 259, 262, 278, 282, 286, 291, 297, 307, 315, 358], "ζ = 1/2*": [22, 24, 52, 52, 64, 65, 67, 68, 84, 97, 113, 127, 137, 143, 184, 247, 251, 259, 262, 284, 290, 293, 293, 297, 306, 321, 353], "ζ = 1": [49, 50, 50, 53, 66, 66, 67, 69, 82, 110, 112, 117, 117, 122, 174, 250, 258, 259, 260, 289, 293, 295, 297, 303, 304, 332, 344]}, "(0, 0, ζ)": {"ζ = 0": [0, 0, 0, 55, 66, 68, 69, 75, 79, 92, 130, 131, 148, 149, 195, 243, 246, 259, 262, 278, 282, 286, 297, 297, 302, 315, 358], "ζ = 1/2*": [16, 16, 28, 56, 57, 66, 73, 74, 75, 92, 131, 131, 148, 149, 195, 243, 245, 259, 262, 278, 281, 285, 298, 298, 302, 317, 359], "ζ = 1": [22, 24, 44, 51, 57, 64, 67, 70, 76, 92, 130, 131, 148, 149, 196, 243, 245, 258, 263, 279, 281, 285, 298, 298, 301, 318, 359]}}, "density_of_states": {"bin_width_cm-1": 20, "percent_of_modes": [1, 3, 13, 14, 5, 6, 7, 3, 2, 1, 0, 0, 11, 4, 18, 5, 3, 4]}, "mean_frequency_cm-1": 176, "mean_frequency_by_element_cm-1": {"Cs": 59, "Pd": 151, "S": 254}, "debye_temperature_of_the_mean_frequency_K": 339, "widest_gap_cm-1": 47, "branch_groups": [{"branches": 15, "range_cm-1": [0, 196], "kinetic_energy_percent": {"Pd": 45, "Cs": 40, "S": 15}}, {"branches": 4, "range_cm-1": [243, 263], "kinetic_energy_percent": {"S": 81, "Pd": 19}}, {"branches": 6, "range_cm-1": [278, 307], "kinetic_energy_percent": {"S": 79, "Pd": 21}}, {"branches": 2, "range_cm-1": [315, 359], "kinetic_energy_percent": {"S": 89, "Pd": 11}}], "zero_point_energy_meV_per_atom": 32.8, "vibrational_free_energy_meV_per_atom": {"50 K": 32, "100 K": 26, "200 K": 4, "298 K": -28, "600 K": -169, "1000 K": -416}, "vibrational_entropy_J_per_K_mol_atoms": {"50 K": 6.1, "100 K": 14.3, "200 K": 27.1, "298 K": 35.9, "600 K": 52.6, "1000 K": 65.2}, "isochoric_heat_capacity_J_per_K_mol_atoms": {"50 K": 8.8, "100 K": 15.2, "200 K": 21.2, "298 K": 23.1, "600 K": 24.4, "1000 K": 24.8}, "isochoric_specific_heat_at_298_K_J_per_g_K": 0.291, "mean_on_site_force_constant_N_per_m": {"Cs": 29, "Pd": 190, "S": 134}, "rms_displacement_along_one_axis_at_298_K_Å": {"Cs": 0.145, "Pd": 0.113, "S": 0.122}, "rms_displacement_along_one_axis_at_0_K_Å": {"Cs": 0.048, "Pd": 0.04, "S": 0.053}, "rms_displacement_by_axis_at_298_K_Å": {"Cs": {"a": 0.142, "b": 0.144, "c": 0.148}, "Pd": {"a": 0.107, "b": 0.1, "c": 0.13}, "S": {"a": 0.122, "b": 0.114, "c": 0.13}}}, "structure": {"cell": {"a": 6.281, "b": 10.658, "c": 13.931}, "sites": [["Cs", "8i", 0, 0, 0.3388], ["Pd", "4a", 0, 0, 0], ["Pd", "8e", 0.25, 0.25, 0], ["S", "16m", 0, 0.1681, 0.1096]], "relaxed_in": "r²SCAN+rVV10", "starting_structure": "a measured one from the Crystallography Open Database"}, "ground_state": {"method": "r²SCAN+rVV10", "program": "dft", "energy_above_hull_meV_per_atom": 0, "magnetic_order": "none"}, "notes_on_the_results": {"notes": ["The optical frequencies at Γ are without the shift of the longitudinal modes, which takes none above the highest.", "The zone's boundary is listed only where a wave doubles the cell. The softest mode there has 43% of its kinetic energy on Pd, 41% on Cs and 16% on S, and moves the atoms mostly along b.", "The remaining notes are on the crystal's structure and ground state.", "The crystal's relaxation began in space group C2/m with 9 atoms in the primitive cell, and ended within 0.03 Å of the higher symmetry of space group Fmmm."]}, "run_times": {"this_property": ["r²SCAN+rVV10 single point (9 atoms, 128 k-points): 16 s on 4 vCPUs (AMD EPYC).", "r²SCAN+rVV10 single point, 43 runs: from 9 s (9 atoms, 128 k-points) to 25 s (18 atoms, 64 k-points) on 16 vCPUs (AMD EPYC), summing to 13 min.", "r²SCAN DFPT permittivity and Born charges with their ground state (9 atoms, 63 k-points, 192-point k-mesh for the field's response in a reduced basis, 1,296-point k-mesh for the sum of the electric susceptibility): 3.2 min on 16 vCPUs (AMD EPYC).", "phonopy, phonon spectrum and thermal properties from given force constants (9 atoms): 2 s on 4 vCPUs (AMD EPYC).", "phonopy, phonon density of states from given force constants (9 atoms): 2 s on 4 vCPUs (AMD EPYC).", "phonopy, phonon dispersion from given force constants (9 atoms): 2 s on 4 vCPUs (AMD EPYC).", "Together these used 4.3 vCPU-hours."]}}